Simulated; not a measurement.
{"what": "the N 1s XPS line, atom by atom", "series": ["the N 1s line in this stack, by the atom's bonds and depth, with typical atoms of the commonest and the most unlike bondings", "the N 1s line of N in each bonding at an interface, from that of the TaN electrode there, by the stack"], "stack": "amorphous HfO₂ between TaN(001) electrodes with 4.8 more O per nm²", "model": "The clean cell has 313 atoms and an area of 126 Å², with sides of 11.2 and 11.2 Å. It repeats the electrode and the oxide with no vacuum, so it's a shorted capacitor with two interfaces, whose outer planes of metal are 19.8 Å apart. The electrode is 5 atomic planes of stoichiometric rock-salt TaN(001). It has r²SCAN's lattice. The oxide has 6 O atoms beyond its formula for each interface. So thin a glass lies partly in layers along the electrodes. The learned potential PET-MAD melted the oxide and cooled it over 19 ps to its bulk's density, with springs that kept the electrode whole and the layers from mixing. r²SCAN took the lowest of 3 such stacks, tried 14 local disturbances on it (none of the last round lowered it by over 0.06 eV), and relaxed its atoms and period. It is one model, and a real interface has many structures. A barrier comes from a straight line through the oxide's inner potentials, extended towards the metal, though in a glass they can bend. ", "method": "XPS binding energies by ΔSCF in VASP 6.6.1, with plane waves to 420 eV and PAW potentials, in the meta-GGA r²SCAN, the meta-GGA LAK and the GGA PBEsol, each self-consistent. A binding energy is the total energy with one core electron taken from one atom, less the ground state's, with the atoms held. The valence electrons relax about the hole. The hole is spherical and has no spin, and the other core electrons are frozen, so there are no multiplets, spin–orbit splittings, satellites or widths. The structures were relaxed beforehand in our DFT code's r²SCAN. The runs have the one k-point (¼, ¼, 0), 0.2 eV of Gaussian smearing and no spin. The electron goes to the Fermi level, so the cell stays neutral. The hole's periodic images are removed by this study's own model of a Gaussian charge between grounded plates, with the oxide's calculated optical permittivity. The metal's electrons screen the hole, partly on its own atom, whose gain is counted in the bands within about 1 eV of the Fermi level. Holes are made only in the metal and within about 5.5 Å of it, since in so small a cell a further one and its images can pull the oxide's conduction band down to the Fermi level. The PAW files are Hf_sv_GW, N, O and Ta_sv_GW. Where mixing didn't settle, a run went on by direct minimisation, and any error from FEXCP is that first try's.", "known_errors": "Against measurements, this study's HSE06 values (r²SCAN's at metals) were off on average by 0.32 eV (28.4%) in 55 shifts of atoms at interfaces or defects (with the right sign in 50 of the 51 of 0.3 eV or more), 0.33 eV (12.1%) in 16 shifts between layers (with the right sign in 16 of the 16 of 0.3 eV or more) and 0.42 eV (42% of a typical shift of 1 eV) in 38 lines counted from another element's or from a metal's Fermi level. Our marks are 25% with nine right signs in ten for each of the first two groups, and 0.5 eV for the third. By those, the first misses. Without GeO₂'s values, whose miss led us to change Ge's PAW file, the first group was 0.29 eV (26.6%) off, and the first misses. 49 more measured values have no calculated one. A measured peak's assignment to a bonding is itself often inferred, and some were measured on another shell, as Ga's and Ge's 3d. As a test of the frozen core, HSE06's shifts between gas molecules were set against all-electron ΔSCF in PySCF: N 1s was, on average over 5 shifts, 0.07 eV (2%) off. The oxide's binding energies include this model's interface dipole, and are probably too high: against 18 measurements, such stacks' barriers for electrons in our DFT code's HSE06 were 0.8 eV off on average (25%) with oxidised interfaces and 1.3 eV (42%) with stoichiometric ones, mostly too low. In r²SCAN, in two stacks on Ru, a 4 × 4 mesh of k-points lowered the metal's line by 0.12 to 0.13 eV, which can be most of a metal atom's shift, and six of the oxide's by up to 0.06 eV (6% of a shift of 1 eV). In four stacks, twice the area moved eight of the oxide's lines by −0.07 to +0.12 eV. It raised most those whose hole draws part of an electron into the oxide, as happens where the barrier is low. ", "conventions": "A shift is positive where the binding energy is higher, and counts from a layer's mean line in the clean stack: N 1s from that of the electrode. A mean line is that of the layer's regular inner atoms, with their mean initial state and the mean screening of up to three of them. In the oxide they are those 3 to 5.5 Å from the metal, which screens them more than it would a thick film, and so unevenly that this zero is uncertain by a few tenths of an eV. A shift's initial-state part is that of the core's Kohn–Sham level in the ground state, and its final-state part is the rest, which comes from how the hole is screened. Each binding energy is calculated as a difference from the same line in a gas, and put on an absolute scale by the measured N 1s at 405.56 eV in NH₃ (as given in Huang, J. Chem. Theory Comput., 20, 7990, 2024). A shift uses no measured value. Bader charges are our DFT code's, in r²SCAN, without the hole. Atoms keep their numbers in the clean stack. A depth counts from the plane that divides two layers, which an interface's own atoms can lie on either side of.", "mean_lines": [{"line": "N 1s", "layer": "electrode", "inner_atoms": 13, "of_which_a_hole_counts_in_the_mean": 1, "shift_eV": "the zero", "N 1s binding energy from the Fermi level, eV": {"r²SCAN": 398.02, "LAK": 397.97, "PBEsol": 398.3}, "standard_deviation_of_their_initial_state_shifts_in_PBEsol_eV": 0.13}], "atoms_with_a_hole": [{"atom": "N62", "place": "4.4 Å into the electrode from the electrode's outer plane at interface 1", "bonds_angstrom": {"Ta66": 2.148, "Ta74": 2.169, "Ta67": 2.203, "Ta96": 2.243, "Ta73": 2.273, "Ta44": 2.283}, "bader_charge": -1.84, "N 1s shift, eV": {"r²SCAN": -0.04, "LAK": -0.04, "PBEsol": -0.04}, "parts_of_PBEsol's_shift_eV": {"initial_state": -0.04, "final_state": 0.0}, "N 1s binding energy from the Fermi level, eV": {"r²SCAN": 397.98, "LAK": 397.93, "PBEsol": 398.26}}, {"atom": "N108", "place": "in the electrode's outer plane at interface 1", "bonds_angstrom": {"Ta119": 2.183, "Ta118": 2.195, "Ta88": 2.233, "Ta110": 2.241, "Ta128": 2.246, "Hf194": 2.489}, "bader_charge": -1.82, "N 1s shift, eV": {"r²SCAN": -0.38, "LAK": -0.4, "PBEsol": -0.36}, "parts_of_PBEsol's_shift_eV": {"initial_state": -0.33, "final_state": -0.03}, "N 1s binding energy from the Fermi level, eV": {"r²SCAN": 397.65, "LAK": 397.57, "PBEsol": 397.94}}, {"atom": "N23", "place": "in the electrode's outer plane at interface 2", "bonds_angstrom": {"Ta24": 2.114, "Ta26": 2.133, "Ta25": 2.168, "Ta15": 2.207, "Ta52": 2.326}, "bader_charge": -1.79, "N 1s shift, eV": {"r²SCAN": -0.08, "LAK": -0.05, "PBEsol": -0.12}, "parts_of_PBEsol's_shift_eV": {"initial_state": -0.08, "final_state": -0.04}, "N 1s binding energy from the Fermi level, eV": {"r²SCAN": 397.95, "LAK": 397.92, "PBEsol": 398.18}}, {"atom": "N2", "place": "in the electrode's outer plane at interface 2", "bonds_angstrom": {"Ta34": 2.145, "Ta13": 2.179, "Ta22": 2.234, "Ta5": 2.244, "Ta12": 2.358}, "bader_charge": -1.75, "N 1s shift, eV": {"r²SCAN": -0.73, "LAK": -0.73, "PBEsol": -0.75}, "parts_of_PBEsol's_shift_eV": {"initial_state": -0.73, "final_state": -0.02}, "N 1s binding energy from the Fermi level, eV": {"r²SCAN": 397.29, "LAK": 397.24, "PBEsol": 397.55}}], "agreement_of_the_functionals_on_those_shifts": {"margin": 0.1, "all methods": {"on_each_atom's_sign": {"agree": 2, "disagree": 0, "too_close_to_tell": 2}, "on_each_pair's_order": {"agree": 5, "disagree": 0, "too_close_to_tell": 1}}, "LAK against r²SCAN": {"on_each_atom's_sign": {"agree": 2, "disagree": 0, "too_close_to_tell": 2}, "on_each_pair's_order": {"agree": 5, "disagree": 0, "too_close_to_tell": 1}, "mean_difference": 0.0025, "mean_absolute_difference_as_percent_of_the_mean_size": 4.1, "mean_absolute_difference_in_changes_between_atoms_as_percent_of_their_mean_size": 6.3}, "PBEsol against r²SCAN": {"on_each_atom's_sign": {"agree": 2, "disagree": 0, "too_close_to_tell": 2}, "on_each_pair's_order": {"agree": 5, "disagree": 0, "too_close_to_tell": 1}, "mean_difference": -0.01, "mean_absolute_difference_as_percent_of_the_mean_size": 6.5, "mean_absolute_difference_in_changes_between_atoms_as_percent_of_their_mean_size": 8.4}}, "PBEsol's initial-state shifts of all the N atoms, with no hole": [{"layer": "electrode", "bonded_to": "five Ta and one Hf", "atoms": 5, "mean_eV": -0.26, "range_eV": [-0.36, -0.13]}, {"layer": "electrode", "bonded_to": "five Ta", "atoms": 23, "mean_eV": -0.63, "range_eV": [-1.02, -0.06]}, {"layer": "electrode", "bonded_to": "six Ta", "atoms": 37, "mean_eV": 0.03, "range_eV": [-0.23, 0.26]}], "median minutes for one hole on 32 CPUs, with each functional starting from the last one's orbitals": {"PBEsol": 14.9, "r²SCAN": 7.5, "LAK": 10.3}, "run_times": ["single points of the ground state in VASP, in PBEsol, then r²SCAN, then LAK (313 atoms): 2,441 s on 32 vCPUs (AMD EPYC).", "single points with a core hole in VASP, in PBEsol, then r²SCAN, then LAK, 4 runs (313 atoms): 1,384 to 2,595 s each on 32 vCPUs (AMD EPYC)."]}